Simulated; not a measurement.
{"formula": "Bi2Ge3O9", "space_group": "P6_3/m", "property": "phonon spectrum", "method": {"name": "harmonic phonons by finite displacements in r²SCAN", "program": "The DFT code for the forces and phonopy 4.13 for the interpolation, with our own scripts for the force constants and sums", "known_error": "In our tests of r²SCAN on insulators without moments, the highest optical frequency at Γ, without any longitudinal shift, was typically 1.3% from the measured one (91 crystals) and the entropy at 298 K 1.2% (62), with nine in ten within about 6 and 4%, but one soft polar mode was 30% too low."}, "notes": ["The force constants are from frozen waves at 4 distinct wavevectors, on a superlattice that is at least 14 Å across.", "The LO–TO splitting is from Born charges and ε∞ found by perturbation theory with r²SCAN.", "The optical frequencies at Γ are without the shift of the longitudinal modes.", "The sums over the modes are given whether or not the crystal survives to each temperature, and leave out anharmonicity and thermal expansion.", "An instability between the calculated wavevectors could be missed, as could a weak one to a uniform strain.", "The Debye temperature is that of a Debye spectrum with the same mean frequency, and can lie far from the usual one, which rests on the sound waves.", "The dispersion's lines are in the reciprocal axes of the conventional cell, and run from Γ up to the wave that doubles the primitive cell. A point with * is interpolated, which is least sure for the lowest branches, and can make a real mode imaginary. At ζ = 0 the longitudinal modes have their shift for that direction.", "The vibrations are calculated without spin–orbit coupling, which can shift them with such heavy atoms.", "The remaining notes are on the crystal's structure and ground state.", "With spin–orbit coupling a gap in r²SCAN is usually too narrow, so it needn't be nearer the real one than the gap without."], "values": {"has_imaginary_modes": false, "highest_frequency_cm-1": 909, "optical_frequencies_at_gamma_cm-1": [56, 56, 68, 70, 70, 74, 74, 96, 96, 96, 96, 102, 113, 120, 120, 124, 131, 131, 138, 151, 151, 157, 158, 165, 165, 195, 200, 202, 202, 203, 203, 216, 227, 254, 254, 264, 264, 278, 278, 278, 278, 307, 318, 347, 347, 361, 362, 364, 364, 377, 377, 389, 390, 390, 406, 434, 440, 503, 503, 529, 529, 534, 534, 754, 754, 758, 758, 772, 772, 783, 784, 784, 813, 814, 853, 867, 867, 887, 887, 888, 888], "highest_longitudinal_frequency_at_gamma_cm-1": 909, "frequencies_at_zone_boundary_cm-1": {"A": [38, 38, 38, 38, 52, 52, 72, 72, 72, 72, 93, 93, 93, 93, 110, 110, 128, 128, 129, 129, 129, 129, 156, 156, 158, 158, 158, 158, 203, 203, 203, 203, 212, 212, 228, 228, 255, 255, 255, 255, 281, 281, 281, 281, 322, 322, 354, 354, 354, 354, 362, 362, 385, 385, 385, 385, 395, 395, 445, 445, 503, 503, 532, 532, 532, 532, 755, 755, 755, 755, 779, 779, 779, 779, 813, 813, 856, 856, 883, 883, 888, 888, 888, 888], "M": [38, 39, 47, 50, 53, 55, 66, 69, 74, 82, 84, 84, 97, 98, 102, 104, 119, 126, 134, 136, 136, 144, 147, 151, 154, 157, 165, 169, 177, 183, 190, 197, 198, 204, 228, 236, 261, 264, 271, 274, 278, 290, 298, 299, 306, 316, 331, 331, 361, 363, 378, 380, 390, 391, 392, 399, 405, 408, 411, 418, 505, 506, 526, 529, 540, 553, 757, 758, 759, 762, 767, 784, 793, 804, 809, 814, 816, 836, 852, 855, 890, 892, 897, 908], "L": [41, 41, 51, 51, 61, 61, 70, 70, 76, 76, 86, 86, 90, 90, 103, 103, 126, 126, 134, 134, 137, 137, 146, 146, 159, 159, 169, 169, 179, 179, 191, 191, 205, 205, 232, 232, 263, 263, 269, 269, 284, 284, 298, 298, 311, 311, 337, 337, 358, 358, 382, 382, 391, 391, 396, 396, 401, 401, 419, 419, 506, 506, 531, 531, 540, 540, 757, 757, 763, 763, 771, 771, 798, 798, 809, 809, 830, 830, 855, 855, 891, 891, 902, 902]}, "dispersion_cm-1": {"(ζ, 0, 0)": {"ζ = 0": [0, 0, 0, 56, 56, 68, 70, 70, 74, 74, 96, 96, 96, 96, 103, 113, 120, 124, 131, 131, 138, 140, 151, 151, 157, 158, 165, 165, 195, 200, 202, 203, 203, 208, 216, 227, 254, 254, 264, 278, 278, 278, 278, 291, 307, 318, 347, 361, 362, 364, 364, 377, 377, 389, 390, 390, 393, 406, 434, 440, 503, 503, 529, 534, 534, 561, 754, 758, 758, 772, 772, 783, 784, 784, 813, 814, 822, 853, 867, 867, 887, 888, 888, 909], "ζ = 1/4*": [27, 34, 48, 52, 53, 59, 62, 68, 72, 73, 89, 89, 99, 101, 102, 105, 122, 126, 130, 136, 137, 144, 151, 153, 153, 158, 162, 166, 185, 190, 194, 197, 201, 205, 223, 236, 258, 268, 269, 271, 279, 280, 286, 292, 306, 318, 339, 347, 363, 363, 374, 379, 381, 388, 391, 395, 398, 406, 428, 428, 504, 504, 528, 531, 536, 557, 753, 758, 760, 766, 772, 779, 784, 800, 811, 812, 819, 853, 854, 860, 889, 890, 894, 908], "ζ = 1/2": [38, 39, 47, 50, 53, 55, 66, 69, 74, 82, 84, 84, 97, 98, 102, 104, 119, 126, 134, 136, 136, 144, 147, 151, 154, 157, 165, 169, 177, 183, 190, 197, 198, 204, 228, 236, 261, 264, 271, 274, 278, 290, 298, 299, 306, 316, 331, 331, 361, 363, 378, 380, 390, 391, 392, 399, 405, 408, 411, 418, 505, 506, 526, 529, 540, 553, 757, 758, 759, 762, 767, 784, 793, 804, 809, 814, 816, 836, 852, 855, 890, 892, 897, 908]}, "(ζ, ζ, 0)": {"ζ = 0": [0, 0, 0, 56, 56, 68, 70, 70, 74, 74, 96, 96, 96, 96, 103, 113, 120, 124, 131, 131, 138, 140, 151, 151, 157, 158, 165, 165, 195, 200, 202, 203, 203, 208, 216, 227, 254, 254, 264, 278, 278, 278, 278, 291, 307, 318, 347, 361, 362, 364, 364, 377, 377, 389, 390, 390, 393, 406, 434, 440, 503, 503, 529, 534, 534, 561, 754, 758, 758, 772, 772, 783, 784, 784, 813, 814, 822, 853, 867, 867, 887, 888, 888, 909], "ζ = 1/3*": [30, 49, 49, 53, 55, 55, 55, 68, 73, 73, 85, 85, 96, 96, 104, 107, 126, 128, 128, 136, 140, 140, 151, 152, 152, 154, 164, 164, 181, 181, 195, 195, 199, 199, 223, 261, 261, 264, 264, 265, 285, 285, 290, 307, 307, 322, 323, 328, 367, 376, 376, 377, 385, 385, 396, 403, 403, 409, 411, 411, 505, 507, 526, 526, 547, 547, 756, 756, 759, 764, 764, 784, 806, 807, 807, 809, 824, 824, 843, 855, 893, 893, 901, 901], "ζ = 1/2": [38, 39, 47, 50, 53, 55, 66, 69, 74, 82, 84, 84, 97, 98, 102, 104, 119, 126, 134, 136, 136, 144, 147, 151, 154, 157, 165, 169, 177, 183, 190, 197, 198, 204, 228, 236, 261, 264, 271, 274, 278, 290, 298, 299, 306, 316, 331, 331, 361, 363, 378, 380, 390, 391, 392, 399, 405, 408, 411, 418, 505, 506, 526, 529, 540, 553, 757, 758, 759, 762, 767, 784, 793, 804, 809, 814, 816, 836, 852, 855, 890, 892, 897, 908]}, "(0, 0, ζ)": {"ζ = 0": [0, 0, 0, 56, 56, 68, 70, 70, 74, 74, 96, 96, 96, 96, 103, 118, 120, 120, 124, 131, 131, 138, 151, 151, 157, 158, 165, 165, 200, 202, 202, 203, 203, 216, 227, 230, 254, 254, 264, 264, 278, 278, 278, 278, 318, 325, 347, 347, 361, 362, 364, 364, 377, 377, 389, 390, 390, 406, 440, 447, 503, 503, 529, 529, 534, 534, 754, 754, 758, 758, 772, 772, 784, 784, 813, 814, 853, 867, 867, 887, 887, 888, 888, 890], "ζ = 1/4*": [19, 19, 29, 52, 52, 65, 71, 71, 73, 73, 94, 94, 95, 95, 104, 119, 121, 123, 123, 131, 131, 135, 153, 153, 157, 157, 163, 163, 203, 203, 203, 203, 203, 221, 221, 231, 253, 253, 260, 260, 279, 279, 280, 280, 320, 325, 349, 349, 360, 360, 362, 362, 380, 380, 388, 388, 390, 402, 442, 446, 503, 503, 530, 530, 533, 533, 754, 754, 757, 757, 774, 774, 783, 783, 813, 813, 854, 860, 875, 887, 887, 888, 888, 888], "ζ = 1/2": [38, 38, 38, 38, 52, 52, 72, 72, 72, 72, 93, 93, 93, 93, 110, 110, 128, 128, 129, 129, 129, 129, 156, 156, 158, 158, 158, 158, 203, 203, 203, 203, 212, 212, 228, 228, 255, 255, 255, 255, 281, 281, 281, 281, 322, 322, 354, 354, 354, 354, 362, 362, 385, 385, 385, 385, 395, 395, 445, 445, 503, 503, 532, 532, 532, 532, 755, 755, 755, 755, 779, 779, 779, 779, 813, 813, 856, 856, 883, 883, 888, 888, 888, 888]}}, "density_of_states": {"bin_width_cm-1": 50, "percent_of_modes": [4, 13, 11, 11, 5, 9, 5, 10, 4, 0, 7, 0, 0, 0, 0, 9, 5, 6, 1]}, "mean_frequency_cm-1": 365, "mean_frequency_by_element_cm-1": {"Bi": 106, "Ge": 300, "O": 444}, "debye_temperature_of_the_mean_frequency_K": 699, "widest_gap_cm-1": 192, "branch_groups": [{"branches": 28, "range_cm-1": [0, 169], "kinetic_energy_percent": {"O": 38, "Bi": 38, "Ge": 24}}, {"branches": 32, "range_cm-1": [177, 447], "kinetic_energy_percent": {"O": 71, "Ge": 24}}, {"branches": 2, "range_cm-1": [503, 507], "kinetic_energy_percent": {"O": 92}}, {"branches": 4, "range_cm-1": [526, 561], "kinetic_energy_percent": {"O": 62, "Ge": 38}}, {"branches": 18, "range_cm-1": [753, 909], "kinetic_energy_percent": {"O": 90, "Ge": 10}}], "zero_point_energy_meV_per_atom": 67.8, "vibrational_free_energy_meV_per_atom": {"50 K": 67, "100 K": 65, "200 K": 52, "298 K": 32, "600 K": -65, "1000 K": -248}, "vibrational_entropy_J_per_K_mol_atoms": {"50 K": 2.8, "100 K": 7.6, "200 K": 16.2, "298 K": 23.0, "600 K": 37.7, "1000 K": 49.8}, "isochoric_heat_capacity_J_per_K_mol_atoms": {"50 K": 4.7, "100 K": 9.5, "200 K": 15.4, "298 K": 18.7, "600 K": 22.8, "1000 K": 24.1}, "isochoric_specific_heat_at_298_K_J_per_g_K": 0.337, "mean_on_site_force_constant_N_per_m": {"Bi": 225, "Ge": 586, "O": 256}, "rms_displacement_along_one_axis_at_298_K_Å": {"Bi": 0.091, "Ge": 0.079, "O": 0.126}, "rms_displacement_along_one_axis_at_0_K_Å": {"Bi": 0.033, "Ge": 0.037, "O": 0.065}, "rms_displacement_by_axis_at_298_K_Å": {"Bi": {"c": 0.082, "perpendicular to c": 0.095}, "Ge": {"c": 0.087, "perpendicular to c": 0.075}, "O": {"c": 0.141, "perpendicular to c": 0.117}}}, "structure": {"cell": {"a": 7.001, "c": 9.904}, "sites": [["Bi", "4f", "1/3", "2/3", 0.0265], ["Ge", "6h", 0.2915, 0.0745, 0.25], ["O", "6h", 0.0662, 0.7999, 0.25], ["O", "12i", 0.0787, 0.6507, 0.603]], "relaxed_in": "r²SCAN", "starting_structure": "a measured one from the Crystallography Open Database"}, "ground_state": {"method": "r²SCAN", "program": "dft", "energy_above_hull_meV_per_atom": 21, "magnetic_order": "none"}, "notes_on_the_results": {"notes": ["The zone's boundary is listed only where a wave doubles the cell. The softest mode there has 61% of its kinetic energy on Bi, 24% on Ge and 16% on O, and moves the atoms mostly perpendicular to c. Bi moves furthest.", "The remaining notes are on the crystal's structure and ground state.", "Without spin–orbit coupling, a wide gap in r²SCAN of an oxide of Bi is typically within about 10% of the measured edge of absorption."]}, "run_times": {"this_property": ["r²SCAN single point (28 atoms, 48 k-points): 24 s on 4 vCPUs (AMD EPYC).", "r²SCAN single point, 69 runs: from 12 s (28 atoms, 48 k-points) to 94 s (56 atoms, 24 k-points) on 16 vCPUs (AMD EPYC), summing to 57 min.", "r²SCAN DFPT permittivity and Born charges with their ground state (28 atoms, 48 k-points, further k-points of its own for the field's response): 27 s on 16 vCPUs (AMD EPYC).", "phonopy, phonon spectrum and thermal properties from given force constants (28 atoms): 7 s on 4 vCPUs (AMD EPYC).", "phonopy, phonon density of states from given force constants (28 atoms): 3 s on 4 vCPUs (AMD EPYC).", "phonopy, phonon dispersion from given force constants (28 atoms): 2 s on 4 vCPUs (AMD EPYC).", "Together these used 15 vCPU-hours."]}}